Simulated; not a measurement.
{"formula": "InBr3", "space_group": "R-3", "property": "point defect", "of": {"defect": "interstitial Li"}, "method": {"name": "r²SCAN+rVV10 supercell at one k-point, searched from several starting structures in PBEsol, corrected for its size, and set against HSE06's band edges", "program": "VASP 6.6.1, with our DFT code for the band edges and the permittivity, and pydefect 0.10.1 for the correction"}, "notes": ["Charges from +1 to −1 were calculated, in a supercell of 48 atoms whose images lie 12.0 Å apart. There, at one mean-value k-point, away from Γ, VASP relaxed nine defect structures with PBEsol, and then, with r²SCAN+rVV10, the best at each charge that the defect held. A relaxation stops, often at its first step in the second functional, once it is predicted to gain under 4 meV more in the first or 8 meV in the second, and that gain is counted. One that runs out of steps may have up to 50 meV left. The size correction (after Kumagai and Oba) uses a static permittivity of 4.3 to 8.5 by axis.", "The remaining notes are on the crystal's structure and ground state.", "The gap of a halide in r²SCAN+rVV10 is typically 25 to 35% too narrow, by our tests."], "caution": "Some of these results are doubtful; see the notes after them.", "values": {"host_band_gap_eV": 3.81, "stable_charges": [1, 0], "further_charges_may_be_stable": true, "transition_levels": [{"charges": "+1/0", "above_valence_band_eV": null, "below_conduction_band_eV": null}], "formation_energy_with_fermi_level_at_valence_band_top_eV": {"+1": -2.5, "0": null, "-1": 4.36}, "formation_energy_with_fermi_level_in_mid_gap_eV": -0.6, "growth_for_these_energies": {"favours_the_defect": "most", "chemical_potentials_from_elements_at_0_K_eV": {"Li": -2.2}, "in_equilibrium_with": ["solid In₇Br₉ from the Materials Project", "solid LiBr from the Materials Project"]}, "unpaired_electrons": {"+1": 0, "0": 1}}, "structure": {"cell": {"a": 6.721, "c": 18.9}, "sites": [["In", "6c", 0, 0, 0.1662], ["Br", "18f", 0.0011, 0.3467, 0.418]], "relaxed_in": "r²SCAN+rVV10", "starting_structure": "a calculated one from the Open Quantum Materials Database"}, "ground_state": {"method": "r²SCAN+rVV10", "program": "our DFT code", "energy_above_hull_meV_per_atom": 0, "magnetic_order": "none"}, "notes_on_the_results": {"notes": ["Aligned by the mean electrostatic potential, HSE06's valence-band top lies 0.45 eV below r²SCAN+rVV10's, and its conduction-band bottom 0.19 eV above r²SCAN+rVV10's, whose gap is 3.17 eV with the supercell's settings. Unless it is said below, a deep level stays put while those edges move, so its depth changes by that edge's shift.", "It isn't known whether the defect can turn negative.", "At a charge of +1, it has 6 Br at 2.73 to 2.75 Å. At a charge of 0 the defect has the localised electron. 45% of its orbital is on one In, with 51% in all on six Br nearby. The In's 6 bonds to Br, of 2.66 to 2.74 Å, lengthen by between 0.14 and 0.20 Å.", "At a charge of −1 it or the atoms near it can rearrange, but the best such structure that was found misses being stable by 0.19 eV where it comes nearest: it has 6 Br at 2.61 to 2.82 Å.", "From its element at 0 K, whatever else that would form, it costs 2.20 eV less.", "The following capture's numbers are only for information, and aren't settled, since the energy of one of its two charges isn't. At a charge of 0 the defect can capture a hole from the valence-band top, which frees 2.87 eV. The atoms then move, by 4.6 amu^½ Å in mass-weighted distance, and give 0.83 eV to phonons, so the emission peaks at 2.03 eV. Of that relaxation, 0.19 eV is the correction for the cell's size, mostly for the ions' polarisation beyond it. The motion and its forces are only those within the cell. By the forces that set off that motion, the phonons' mean energy is 17 meV, and so the Huang–Rhys factor is 49. That makes the band 0.28 eV wide at half its height in the cold, and 0.50 eV at 300 K. The two states' parabolas cross 1.2 eV up, which is the classical barrier to capture without light. Any error in HSE06's gap passes into these energies.", "At a charge of 0 the electron is loosely trapped. In our tests such ones came out up to 1.1 eV deeper than in HSE06, so that charge's energy and levels aren't settled.", "These numbers aren't settled, and are only for information. With the Fermi level at the valence-band top, the formation energy came out at 0.36 eV at a charge of 0. A localised carrier's energy is from an orbital of the distorted cell without it, and moves with its band edge from r²SCAN to HSE06. Counted from the valence-band top, the runs put the level (+1/0) at 2.87 eV.", "Br₂ is taken as no richer than at 1000 K and 1 bar, and all else is at 0 K. With the Fermi level less than 2.50 eV above the valence-band top its energy is below zero, so it would form until it had pushed the Fermi level back.", "Only the nearest neighbours are listed, so longer bonds may be left out. HSE06 often makes so wide a gap too narrow, by a few tenths of an eV or, in the widest, by over 2 eV, so levels may lie further from one edge or both than is given, and one just inside the true gap may be missed. The edges' error also passes into the formation energies of charged states, and of those with a shallow or localised carrier."], "on_the_method": {"known_error": "This sort of defect wasn't checked systematically, but donors' levels deeper than 0.1 eV were 0.4 eV from measured ones on average, and anion vacancies' 0.6 eV; formation energies were 0.5 eV off for Schottky and Frenkel pairs, nearly all in halides, and a like calculation of neutral oxygen vacancies was 0.8 eV off."}}, "run_times": {"this_property": ["Our DFT code, r²SCAN single point, 2 runs (8 atoms): 6 s (50 k-points) and 9 s (196 k-points) on 4 vCPUs (Intel Xeon).", "Our DFT code, r²SCAN single point with band energies, 4 runs (8 atoms): from 6 s (50 k-points, bands at 18 k-points) to 8 s (50 k-points, bands at 41 k-points) on 4 vCPUs (Intel Xeon), summing to 27 s.", "Our DFT code, HSE06 single point with band energies (8 atoms, 25 k-points, bands at 5 k-points): 52 s on 16 vCPUs (Intel Xeon).", "Our DFT code, r²SCAN DFPT Γ-point phonons, permittivity and Born charges with their ground state (8 atoms, 50 k-points, further k-points of its own for the field's response): 34 s on 16 vCPUs (Intel Xeon).", "pydefect, finite-size charge corrections, 13 runs: 2 to 5 s each on 4 vCPUs, summing to 37 s.", "Its runs, timed or not, include those on the perfect crystal, and any on an element, but not those behind its hull of competing phases."]}}